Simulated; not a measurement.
{"material": "amorphous SiO₂/largely crystalline HfO₂ with an oxide layer of 75% Zr and 25% Sc", "family": "dipole layers between amorphous silica and largely crystalline hafnia", "design": {"dopant": "Zr", "codopant": "Sc", "share": 25}, "added_cations_1e14_per_cm2": {"Sc": 1.81, "Zr": 5.44}, "method": "Learned potentials made this structure. NEP89 quenched the two films, and PET-MAD relaxed them, and then, with every mass set to 25 u, melted the middle of the stack at 5000 K, held it at 3200 K for 4.5 ps, cooled it to 1400 K in 9 ps and then to 100 K, and relaxed it. r²SCAN at 500 eV (PAW, Γ point, dipole correction) then relaxed it for up to 12 steps, towards 0.12 eV/Å. Atoms tagged 0 stayed where the potentials put them, and those tagged 2 moved as one body. The undoped stacks' and crystalline oxides' values were calculated beforehand in the DFT code, with the same PAW files. A threshold shift is the vacuum step of a blank, which is the same stack with a layer of HfO₂, less this stack's.", "check_against_measurements": "This method missed its check: for six elements, differences between mean shifts were 0.32 V off, where 0.25 was allowed and predicting no change gives 0.44. That supports a large change's direction, and not its size. The other quantities are unchecked. Measured with Sc alone, in other stacks: −0.05 V for a whole film of its oxide, with fixed charge taken out (Adachi et al., ECS Transactions 11(4), 157, 2007). No measured shift was compared for Zr.", "limits": "There is no silicon channel, gate metal or fixed charge, and the layer was put at the interface by hand. The potentials have no explicit long-range electrostatics. PET-MAD's energies favour large dipoles more than r²SCAN's do, so it probably exaggerates differences between layers. The slab's free faces can set its gap. The melt's height is fixed by an assumed volume for each oxide, which the added thickness mostly repeats.", "note": "This is one small glass. Its step scatters from glass to glass by 0.6 to 1.2 V, depending on the layer, so only the mean of many is a prediction. A state's shares are as the DFT code divides it among the atoms, and another division would give other shares.", "zero_of_the_shifts": "The blank only adds HfO₂ to HfO₂, which should shift nothing, yet its vacuum step lies 0.26 ± 0.05 V from that of the stack with no layer, for an unknown cause. So the zero of these shifts is unsure by about that much, and those from the blank were mostly more negative than the measured ones. This layer's mean shift is negative from the blank and positive from the stack with no layer, so the calculation doesn't show which way it moves a threshold.", "threshold_shift_of_all_cells_V": {"mean": -0.095, "standard_error": 0.066, "cells": 127, "mean_from_the_stack_with_no_layer": 0.167}, "r2SCAN": {"vacuum_step_hafnia_less_silica_eV": -1.386, "slab_gap_eV": 3.792, "highest_filled_state_shares": {"O": 0.95, "Si": 0.0, "Hf": 0.04, "Zr": 0.01, "Sc": 0.0}, "lowest_empty_state_shares": {"O": 0.46, "Si": 0.0, "Hf": 0.54, "Zr": 0.01, "Sc": 0.0}, "threshold_shift_V": -0.289, "largest_force_left_eV_per_angstrom": 0.112, "dopants": {"Sc": {"effective_coordination_number": 4.14, "oxygen_bond_angstrom": 2.036, "share_of_its_oxygens_on_Si": 0.67, "share_of_its_oxygens_on_Hf": 0.33}, "Zr": {"effective_coordination_number": 5.06, "oxygen_bond_angstrom": 2.081, "share_of_its_oxygens_on_Si": 0.32, "share_of_its_oxygens_on_Hf": 0.68}}, "Si_O_Si_bridges": 41, "oxygens_on_one_Si": 15, "O_O_bonds": 0}, "structure_from_the_learned_potentials": {"cell_angstrom": [10.5, 10.5, 29.0], "elements": "O O O Si O O O Si Si Si O O O O Si O O O O O O O O O O Si Si O O O Si Si O Si O O Si O O O Si Si Si O Si O O Si O O O O O O O O Si O Si O O Si Si O Si O Si Si O Si O O O Hf O O Hf O O Hf O O O Hf O O Hf Hf Hf O O Hf Hf O O O Hf Hf O O O O O O O Hf O Hf Hf Hf O O O O O O O Hf O O Hf O O Hf O Hf O O O Hf Hf O Hf O O O O O O O O Hf Hf O O O O O O Zr O O O Zr Zr O Sc Zr Zr Zr O O O Sc O O O", "tags": "10011101101011011000001010011010111000100000101001110010001011000011011122122111111212222111221121222212211112121222111122112111111121211222212111111111111111111111111", "positions_angstrom": [[4.247, 9.011, 15.063], [8.244, 7.063, 5.076], [1.873, 1.411, 6.896], [2.86, 5.07, 13.838], [1.66, 5.436, 12.435], [2.239, 6.298, 10.116], [1.326, 9.439, 7.165], [7.058, 6.408, 10.811], [0.124, 3.06, 9.317], [7.905, 9.722, 8.372], [1.305, 4.545, 16.905], [9.821, 8.393, 6.355], [0.004, 7.233, 11.374], [6.73, 3.745, 14.001], [4.308, 3.884, 6.285], [9.252, 3.307, 15.542], [3.865, 3.997, 10.437], [9.495, 9.501, 8.702], [7.973, 9.884, 5.161], [5.726, 4.216, 5.562], [7.394, 2.097, 5.429], [3.8, 10.243, 7.39], [7.941, 1.637, 12.674], [7.485, 3.846, 7.478], [7.598, 5.943, 9.352], [7.238, 3.66, 5.865], [0.405, 1.994, 6.645], [5.515, 1.632, 14.182], [6.083, 5.249, 11.257], [1.698, 5.361, 7.632], [6.882, 9.296, 11.126], [2.68, 9.256, 8.012], [1.735, 3.393, 9.148], [2.184, 9.696, 11.226], [10.489, 2.511, 10.882], [7.784, 0.582, 7.491], [1.443, 4.853, 6.101], [3.001, 4.612, 5.59], [5.625, 2.783, 11.865], [8.394, 4.509, 5.087], [8.338, 4.94, 8.336], [3.43, 1.327, 7.285], [1.965, 6.646, 8.571], [0.536, 7.417, 8.628], [9.265, 7.863, 12.22], [4.382, 4.26, 7.889], [9.534, 4.266, 9.262], [0.031, 8.687, 7.757], [7.431, 8.528, 7.333], [2.406, 9.536, 9.605], [0.68, 10.178, 11.52], [8.126, 6.686, 12.027], [0.649, 3.451, 6.008], [0.347, 5.81, 5.298], [7.04, 10.042, 9.686], [4.195, 2.248, 6.198], [9.213, 5.822, 5.613], [9.158, 5.789, 7.24], [4.926, 4.216, 11.614], [9.852, 1.128, 5.765], [6.323, 7.831, 10.67], [8.584, 2.607, 16.822], [8.248, 0.815, 5.937], [3.086, 7.684, 7.952], [8.273, 8.459, 5.918], [10.147, 2.132, 8.04], [1.554, 6.799, 11.51], [3.405, 3.446, 9.033], [3.798, 1.894, 8.757], [6.579, 2.339, 13.118], [2.321, 8.159, 12.036], [8.503, 9.219, 11.609], [9.184, 0.992, 21.648], [5.261, 9.828, 22.348], [1.537, 0.973, 17.187], [3.987, 2.686, 23.546], [5.46, 6.149, 22.036], [5.244, 9.513, 20.216], [9.549, 7.923, 21.104], [3.862, 8.056, 19.49], [2.057, 7.715, 16.773], [4.973, 2.194, 19.681], [9.073, 6.518, 15.61], [2.88, 7.711, 23.292], [4.929, 6.264, 19.854], [1.092, 4.362, 21.853], [5.354, 2.616, 22.006], [7.814, 0.949, 23.184], [0.423, 6.358, 21.836], [6.595, 5.305, 16.005], [3.218, 9.784, 18.261], [5.572, 9.064, 16.65], [2.64, 4.364, 23.155], [3.441, 9.666, 23.741], [8.942, 3.835, 21.426], [7.305, 6.916, 20.97], [0.022, 2.56, 22.113], [9.447, 1.213, 19.157], [6.06, 8.097, 22.838], [6.909, 5.936, 23.533], [3.846, 4.269, 21.51], [6.375, 4.334, 21.629], [9.717, 8.381, 17.822], [8.774, 9.47, 23.146], [1.186, 8.306, 22.383], [0.981, 4.205, 18.845], [8.131, 6.046, 18.483], [6.167, 6.029, 17.838], [4.239, 4.237, 19.445], [8.035, 7.57, 22.707], [1.98, 3.627, 14.031], [9.183, 2.619, 23.665], [4.53, 4.59, 17.439], [1.509, 2.694, 23.718], [1.611, 6.12, 23.597], [1.164, 0.703, 22.177], [9.098, 1.11, 17.179], [8.239, 4.312, 19.591], [7.728, 2.161, 19.581], [2.597, 5.484, 18.923], [10.272, 9.799, 21.584], [3.914, 7.739, 21.634], [0.251, 10.194, 19.642], [0.458, 3.606, 12.629], [6.198, 0.006, 23.924], [2.853, 5.771, 16.777], [7.257, 9.07, 15.663], [8.092, 10.016, 19.565], [2.656, 2.931, 18.976], [1.185, 9.197, 18.014], [6.342, 0.619, 19.45], [4.496, 7.334, 17.45], [7.946, 4.262, 23.031], [0.55, 9.392, 15.795], [6.477, 0.887, 21.619], [10.333, 5.519, 19.93], [5.48, 0.34, 17.619], [6.708, 2.701, 23.514], [9.339, 5.995, 23.043], [3.864, 0.889, 21.67], [4.065, 5.977, 23.555], [8.376, 7.905, 19.276], [2.74, 1.085, 23.316], [0.228, 2.529, 20.003], [3.823, 4.78, 15.196], [3.645, 2.171, 16.174], [9.699, 8.323, 13.69], [9.322, 3.474, 18.083], [3.328, 0.077, 11.885], [3.433, 1.318, 18.005], [6.35, 4.381, 19.031], [9.457, 4.612, 13.139], [2.483, 0.189, 14.428], [2.188, 8.558, 14.928], [8.349, 4.896, 14.782], [6.976, 2.693, 16.716], [9.707, 0.786, 12.128], [1.71, 1.72, 15.252], [9.164, 8.438, 15.726], [5.392, 3.464, 15.689], [0.253, 1.822, 13.565], [2.366, 6.512, 14.562], [6.008, 9.924, 12.274], [4.51, 10.481, 13.429], [1.902, 8.046, 19.533], [6.704, 8.1, 18.134], [4.106, 4.902, 12.802]]}, "structure_after_r2SCAN": {"cell_angstrom": [10.5, 10.5, 29.0], "elements": "O O O Si O O O Si Si Si O O O O Si O O O O O O O O O O Si Si O O O Si Si O Si O O Si O O O Si Si Si O Si O O Si O O O O O O O O Si O Si O O Si Si O Si O Si Si O Si O O O Hf O O Hf O O Hf O O O Hf O O Hf Hf Hf O O Hf Hf O O O Hf Hf O O O O O O O Hf O Hf Hf Hf O O O O O O O Hf O O Hf O O Hf O Hf O O O Hf Hf O Hf O O O O O O O O Hf Hf O O O O O O Zr O O O Zr Zr O Sc Zr Zr Zr O O O Sc O O O", "tags": "10011101101011011000001010011010111000100000101001110010001011000011011122122111111212222111221121222212211112121222111122112111111121211222212111111111111111111111111", "positions_angstrom": [[4.373, 8.734, 14.987], [8.244, 7.063, 5.076], [1.873, 1.411, 6.896], [3.008, 4.819, 13.773], [1.795, 5.222, 12.356], [2.304, 6.236, 10.077], [1.326, 9.439, 7.165], [7.114, 6.298, 10.821], [0.13, 3.047, 9.312], [7.905, 9.722, 8.372], [1.478, 4.148, 16.786], [9.821, 8.393, 6.355], [0.1, 7.044, 11.366], [6.851, 3.519, 13.894], [4.308, 3.884, 6.285], [9.382, 3.022, 15.428], [3.92, 3.938, 10.428], [9.495, 9.501, 8.702], [7.973, 9.884, 5.161], [5.726, 4.216, 5.562], [7.394, 2.097, 5.429], [3.8, 10.243, 7.39], [8.015, 1.428, 12.568], [7.485, 3.846, 7.478], [7.623, 5.974, 9.319], [7.238, 3.66, 5.865], [0.405, 1.994, 6.645], [5.608, 1.44, 14.095], [6.232, 5.047, 11.196], [1.698, 5.361, 7.632], [6.967, 9.168, 11.135], [2.68, 9.256, 8.012], [1.74, 3.406, 9.158], [2.281, 9.538, 11.245], [10.526, 2.386, 10.826], [7.784, 0.582, 7.491], [1.443, 4.853, 6.101], [3.001, 4.612, 5.59], [5.685, 2.593, 11.773], [8.394, 4.509, 5.087], [8.338, 4.94, 8.336], [3.43, 1.327, 7.285], [1.965, 6.646, 8.571], [0.536, 7.417, 8.628], [9.357, 7.694, 12.182], [4.382, 4.26, 7.889], [9.53, 4.247, 9.268], [0.031, 8.687, 7.757], [7.431, 8.528, 7.333], [2.435, 9.481, 9.613], [0.78, 9.99, 11.559], [8.211, 6.528, 12.015], [0.649, 3.451, 6.008], [0.347, 5.81, 5.298], [7.054, 9.955, 9.708], [4.195, 2.248, 6.198], [9.213, 5.822, 5.613], [9.158, 5.789, 7.24], [5.042, 4.057, 11.557], [9.852, 1.128, 5.765], [6.353, 7.711, 10.745], [8.728, 2.266, 16.684], [8.248, 0.815, 5.937], [3.086, 7.684, 7.952], [8.273, 8.459, 5.918], [10.147, 2.132, 8.04], [1.651, 6.626, 11.509], [3.408, 3.443, 9.026], [3.798, 1.894, 8.757], [6.656, 2.131, 13.007], [2.409, 7.988, 12.064], [8.605, 9.039, 11.536], [9.343, 0.593, 21.525], [5.42, 9.43, 22.225], [1.689, 0.676, 17.108], [4.146, 2.287, 23.423], [5.619, 5.75, 21.913], [5.428, 9.109, 20.099], [9.704, 7.531, 20.981], [4.006, 7.683, 19.388], [2.215, 7.39, 16.679], [5.132, 1.804, 19.564], [9.217, 6.268, 15.491], [3.039, 7.313, 23.169], [5.085, 5.88, 19.732], [1.251, 3.963, 21.73], [5.513, 2.217, 21.883], [7.973, 0.55, 23.061], [0.582, 5.959, 21.713], [6.735, 5.004, 15.921], [3.362, 9.438, 18.204], [5.723, 8.703, 16.544], [2.799, 3.966, 23.032], [3.6, 9.268, 23.618], [9.098, 3.434, 21.308], [7.469, 6.5, 20.848], [0.181, 2.161, 21.99], [9.604, 0.829, 19.009], [6.219, 7.698, 22.714], [7.068, 5.538, 23.41], [4.005, 3.87, 21.387], [6.534, 3.936, 21.506], [9.89, 8.01, 17.729], [8.933, 9.071, 23.023], [1.345, 7.908, 22.26], [1.136, 3.817, 18.73], [8.294, 5.656, 18.366], [6.316, 5.672, 17.764], [4.4, 3.851, 19.335], [8.194, 7.172, 22.584], [2.158, 3.366, 13.917], [9.342, 2.22, 23.542], [4.68, 4.26, 17.346], [1.668, 2.296, 23.595], [1.77, 5.722, 23.474], [1.323, 0.304, 22.054], [9.244, 0.759, 17.016], [8.383, 3.923, 19.481], [7.89, 1.768, 19.452], [2.74, 5.106, 18.824], [10.431, 9.4, 21.461], [4.073, 7.34, 21.511], [0.404, 9.823, 19.529], [0.598, 3.399, 12.57], [6.357, -0.393, 23.8], [2.989, 5.446, 16.705], [7.379, 8.786, 15.539], [8.259, 9.636, 19.419], [2.815, 2.566, 18.881], [1.351, 8.84, 17.925], [6.505, 0.226, 19.337], [4.64, 6.988, 17.364], [8.105, 3.864, 22.908], [0.706, 9.089, 15.742], [6.636, 0.489, 21.496], [10.482, 5.126, 19.817], [5.634, -0.036, 17.512], [6.867, 2.303, 23.391], [9.498, 5.596, 22.92], [4.023, 0.491, 21.547], [4.224, 5.578, 23.432], [8.552, 7.502, 19.154], [2.899, 0.686, 23.193], [0.378, 2.138, 19.874], [3.966, 4.505, 15.122], [3.788, 1.866, 16.092], [9.804, 8.171, 13.638], [9.47, 3.098, 17.96], [3.466, -0.111, 11.86], [3.601, 0.965, 17.905], [6.504, 3.992, 18.92], [9.6, 4.407, 13.063], [2.591, -0.076, 14.384], [2.321, 8.272, 14.841], [8.478, 4.634, 14.701], [7.118, 2.359, 16.59], [9.795, 0.605, 12.088], [1.848, 1.473, 15.199], [9.296, 8.183, 15.665], [5.536, 3.171, 15.599], [0.369, 1.61, 13.499], [2.484, 6.23, 14.487], [6.162, 9.794, 12.33], [4.604, 10.257, 13.432], [2.048, 7.66, 19.431], [6.891, 7.72, 17.995], [4.274, 4.764, 12.763]]}, "run_times": ["melt and quench of 2 cells with the learned potential PET-MAD, 64 runs (167 atoms): 2,352 to 5,204 s each on 4 vCPUs (AMD EPYC, Intel Xeon).", "r²SCAN relaxation, 128 runs (167 atoms): 99 to 1,208 s each on 16 vCPUs (AMD EPYC, Intel Xeon).", "HSE06 single point, 4 runs (167 atoms): 460 to 646 s each on 16 vCPUs (AMD EPYC)."]}